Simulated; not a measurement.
{"formula": "K3CeY2Se6", "space_group": "C2/m", "property": "phonon spectrum", "method": {"name": "harmonic phonons by finite displacements in r²SCAN+rVV10", "program": "The DFT code for the forces and phonopy 4.13 for the interpolation, with our own scripts for the force constants and sums", "known_error": "In our tests of r²SCAN on magnetic insulators, mostly with a U, the highest optical frequency at Γ, without any longitudinal shift, was typically 1% from the measured one and at worst 35% (17 crystals), and the entropy, which lacks the spins' part, up to 22% too low (4)."}, "notes": ["The force constants are from frozen waves at 6 distinct wavevectors, on a superlattice that is at least 14 Å across.", "The LO–TO splitting is from Born charges and ε∞ found by perturbation theory with PBEsol+U, on the crystal as relaxed in PBEsol+U, with a U of 4 eV on Ce, so the longitudinal modes and the highest frequency are less sure than the rest.", "The optical frequencies at Γ are without the shift of the longitudinal modes.", "The sums over the modes are given whether or not the crystal survives to each temperature, and leave out anharmonicity, thermal expansion and the spins' part.", "An instability between the calculated wavevectors could be missed, as could a weak one to a uniform strain.", "The Debye temperature is that of a Debye spectrum with the same mean frequency, and can lie far from the usual one, which rests on the sound waves.", "The dispersion's lines are in the reciprocal axes of the conventional cell, and run from Γ up to the wave that doubles the primitive cell. A point with * is interpolated, which is least sure for the lowest branches, and can make a real mode imaginary. At ζ = 0 the longitudinal modes have their shift for that direction.", "Wavevectors q are in the reciprocal axes of the conventional cell. After ≡ comes the shortest equivalent one.", "The remaining notes are on the crystal's structure and ground state.", "r²SCAN leaves the 4f electron of trivalent Ce at the Fermi level, which can make an insulator a metal. A partly filled 4f shell has several states in r²SCAN, and a calculation can end in one that is up to 0.1 eV per atom above the lowest.", "r²SCAN+rVV10 can choose the wrong magnetic order, or give one to a crystal that really has none."], "caution": "The crystal's structure or ground state is in some doubt; see the notes after the results.", "values": {"has_imaginary_modes": false, "highest_frequency_cm-1": 222, "optical_frequencies_at_gamma_cm-1": [75, 88, 97, 97, 102, 104, 105, 106, 113, 114, 125, 125, 126, 129, 132, 132, 134, 137, 138, 145, 147, 148, 150, 153, 156, 158, 160, 162, 167, 170, 174, 175, 202], "highest_longitudinal_frequency_at_gamma_cm-1": 221, "frequencies_at_zone_boundary_cm-1": {"q = (0, 0, 1/2)": [40, 40, 62, 76, 87, 87, 88, 97, 99, 102, 104, 112, 114, 125, 126, 130, 131, 131, 132, 134, 136, 137, 140, 143, 147, 151, 151, 152, 160, 160, 167, 170, 174, 175, 196, 222], "q = (1, 0, 0) ≡ (0, 1, 0)": [51, 54, 66, 71, 72, 73, 94, 98, 102, 105, 107, 108, 111, 111, 121, 124, 127, 129, 131, 132, 135, 138, 145, 148, 150, 158, 158, 159, 160, 162, 163, 166, 174, 198, 201, 211], "q = (1, 0, 1/2) ≡ (0, 1, 1/2)": [52, 57, 70, 75, 76, 83, 84, 87, 93, 94, 98, 118, 120, 124, 125, 125, 129, 133, 135, 136, 139, 142, 142, 146, 149, 150, 151, 151, 157, 162, 170, 174, 184, 188, 194, 198], "q = (1/2, 1/2, 0)": [52, 56, 66, 72, 79, 82, 91, 92, 94, 105, 106, 113, 113, 119, 120, 125, 125, 126, 135, 136, 138, 139, 142, 146, 150, 151, 153, 158, 159, 161, 166, 171, 176, 194, 199, 208], "q = (1/2, 1/2, 1/2)": [53, 58, 66, 70, 71, 72, 84, 87, 100, 102, 107, 109, 119, 120, 123, 124, 128, 128, 130, 134, 141, 141, 147, 149, 151, 151, 152, 158, 160, 162, 163, 170, 180, 193, 198, 202]}, "dispersion_cm-1": {"(ζ, 0, 0)": {"ζ = 0": [0, 0, 0, 75, 88, 97, 98, 102, 104, 105, 106, 113, 114, 125, 125, 126, 130, 132, 132, 134, 138, 140, 145, 147, 148, 153, 156, 159, 160, 162, 167, 170, 174, 175, 200, 219], "ζ = 1/2*": [58, 62, 64, 68, 75, 78, 89, 92, 99, 100, 103, 107, 112, 124, 128, 130, 132, 133, 133, 133, 135, 139, 141, 147, 150, 153, 154, 155, 159, 160, 161, 166, 173, 196, 197, 215], "ζ = 1": [51, 54, 66, 71, 72, 73, 94, 98, 102, 105, 107, 108, 111, 111, 121, 124, 127, 129, 131, 132, 135, 138, 145, 148, 150, 158, 158, 159, 160, 162, 163, 166, 174, 198, 201, 211]}, "(0, ζ, 0)": {"ζ = 0": [0, 0, 0, 75, 88, 97, 97, 102, 104, 105, 106, 113, 114, 125, 126, 126, 129, 132, 132, 134, 137, 138, 145, 148, 150, 153, 156, 159, 160, 162, 166, 170, 174, 175, 202, 219], "ζ = 1/2*": [27, 39, 54, 69, 78, 90, 92, 98, 102, 104, 105, 108, 114, 119, 126, 127, 128, 129, 130, 133, 136, 142, 146, 147, 154, 156, 157, 158, 159, 160, 163, 166, 187, 187, 192, 217], "ζ = 1": [51, 54, 66, 71, 72, 73, 94, 98, 102, 105, 107, 108, 111, 111, 121, 124, 127, 129, 131, 132, 135, 138, 145, 148, 150, 158, 158, 159, 160, 162, 163, 166, 174, 198, 201, 211]}, "(0, 0, ζ)": {"ζ = 0": [0, 0, 0, 76, 88, 97, 97, 102, 104, 105, 106, 113, 114, 125, 125, 126, 129, 132, 132, 134, 137, 138, 147, 147, 148, 152, 153, 159, 160, 162, 167, 170, 174, 175, 179, 221], "ζ = 1/4*": [26, 26, 40, 76, 88, 95, 95, 99, 100, 102, 103, 113, 113, 127, 127, 130, 131, 132, 132, 133, 134, 142, 142, 144, 147, 149, 152, 153, 160, 160, 169, 169, 175, 175, 190, 222], "ζ = 1/2": [40, 40, 62, 76, 87, 87, 88, 97, 99, 102, 104, 112, 114, 125, 126, 130, 131, 131, 132, 134, 136, 137, 140, 143, 147, 151, 151, 152, 160, 160, 167, 170, 174, 175, 196, 222]}}, "density_of_states": {"bin_width_cm-1": 20, "percent_of_modes": [0, 1, 4, 9, 10, 13, 21, 21, 10, 6, 3, 0]}, "mean_frequency_cm-1": 128, "mean_frequency_by_element_cm-1": {"K": 123, "Ce": 113, "Y": 139, "Se": 129}, "debye_temperature_of_the_mean_frequency_K": 245, "widest_gap_cm-1": 0, "zero_point_energy_meV_per_atom": 23.8, "vibrational_free_energy_meV_per_atom": {"50 K": 23, "100 K": 18, "200 K": -5, "298 K": -41, "600 K": -192, "1000 K": -453}, "vibrational_entropy_J_per_K_mol_atoms": {"50 K": 4.6, "100 K": 14.7, "200 K": 29.5, "298 K": 38.9, "600 K": 56.1, "1000 K": 68.7}, "isochoric_heat_capacity_J_per_K_mol_atoms": {"50 K": 9.7, "100 K": 18.8, "200 K": 23.1, "298 K": 24.1, "600 K": 24.7, "1000 K": 24.9}, "isochoric_specific_heat_at_298_K_J_per_g_K": 0.318, "mean_on_site_force_constant_N_per_m": {"K": 37, "Ce": 125, "Y": 115, "Se": 84}, "rms_displacement_along_one_axis_at_298_K_Å": {"K": 0.127, "Ce": 0.093, "Y": 0.094, "Se": 0.098}, "rms_displacement_along_one_axis_at_0_K_Å": {"K": 0.061, "Ce": 0.037, "Y": 0.041, "Se": 0.044}, "rms_displacement_by_axis_at_298_K_Å": {"K": {"a": 0.132, "b": 0.132, "c": 0.118}, "Ce": {"a": 0.088, "b": 0.088, "c": 0.102}, "Y": {"a": 0.089, "b": 0.089, "c": 0.102}, "Se": {"a": 0.097, "b": 0.097, "c": 0.099}}}, "structure": {"cell": {"a": 7.346, "b": 12.726, "c": 7.938, "beta": 107.99}, "sites": [["K", "2a", 0, 0, 0], ["K", "4g", 0, 0.3353, 0], ["Ce", "2d", 0, 0.5, 0.5], ["Y", "4h", 0, 0.1669, 0.5], ["Se", "4i", 0.2273, 0, 0.7095], ["Se", "8j", 0.2413, 0.3288, 0.7099]], "relaxed_in": "r²SCAN+rVV10", "starting_structure": "a calculated one from the Alexandria database"}, "ground_state": {"method": "r²SCAN+rVV10", "program": "dft", "energy_above_hull_meV_per_atom": 4, "magnetic_order": "ferromagnetic", "kind_of_order_is_decided_in_this_method": false}, "notes_on_the_results": {"notes": ["The zone's boundary is listed only where a wave doubles the cell. The softest mode there has 53% of its kinetic energy on Se, 26% on Y and 21% on Ce.", "The spectrum has no gap wider than 6 cm⁻¹.", "The forces are those of its calculated ferromagnetic order at 0 K.", "The remaining notes are on the crystal's structure and ground state.", "The magnetic order is undecided, since the lowest states are too close to rank with confidence. The spins lie 7.3 Å or more apart and hardly couple, so they would be paramagnetic at all but the lowest temperatures.", "Beside the open 4f shell of trivalent Ce, the gap in r²SCAN+rVV10 usually opens at the 4f levels, and one of this size was typically a third of HSE06's in our tests."]}, "run_times": {"this_property": ["r²SCAN+rVV10 single point, 99 runs (spin-polarised): from 4.4 min (12 atoms, 192 k-points) to 46 min (24 atoms, 96 k-points) on 16 vCPUs, summing to 33 h.", "r²SCAN+rVV10 single point, with its SCF unconverged, 2 runs (24 atoms, 96 k-points, spin-polarised): 62 to 85 min each on 16 vCPUs (Intel Xeon).", "PBEsol+U single point, 5 runs (12 atoms, spin-polarised): from 24 s (3×3×3 k-mesh) to 2.4 min (108 k-points) on 4 vCPUs (Intel Xeon), summing to 4.1 min.", "PBEsol+U search for the lowest filling of the orbitals, 2 runs (12 atoms, 8 k-points, spin-polarised, light settings): 13 to 32 s each on 4 vCPUs (Intel Xeon).", "PBEsol+U relaxation (12 atoms, 3×3×3 k-mesh, spin-polarised, 5 steps): 66 s on 16 vCPUs (Intel Xeon).", "PBEsol+U single point with band energies, 3 runs (12 atoms, 108 k-points, spin-polarised): from 32 s (bands at 47 k-points) to 45 s (bands at 69 k-points) on 16 vCPUs (Intel Xeon), summing to 2.0 min.", "PBEsol+U DFPT permittivity and Born charges with their ground state (12 atoms, 45 k-points, 96-point k-mesh for the field's response in a reduced basis, spin-polarised): 7.0 min on 16 vCPUs (Intel Xeon).", "phonopy, phonon spectrum and thermal properties from given force constants (12 atoms): 3 s on 4 vCPUs (AMD EPYC).", "phonopy, phonon density of states from given force constants (12 atoms): 2 s on 4 vCPUs (AMD EPYC).", "phonopy, phonon dispersion from given force constants (12 atoms): 2 s on 4 vCPUs (AMD EPYC).", "Together these used 577 vCPU-hours."]}}